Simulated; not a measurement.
{"material": "amorphous Ga₀.₉Be₀.₁O₁.₄₅ on GaN", "family": "amorphous insulators on GaN and silicon carbide", "design": {"channel": "GaN", "host": "Ga", "guest": "Be", "share": 0.1, "nitrogen": 0}, "what": "one cell of amorphous Ga₀.₉Be₀.₁O₁.₄₅", "formula": "Be5Ga46O74", "method": "Quenched from the melt with the learned potential PET-MAD, which also gave the vibrations, and relaxed with its cell in r²SCAN (our DFT code). The gap with vibrations is from one snapshot, so its difference from the gap at rest is noisy. A gap is at Γ. It passes over one filled level for every 20 anions, and up to as many empty ones that are spread over fewer than ten atoms. The optical permittivity is from r²SCAN in VASP.", "check_against_measurements": {"summary": "Barriers for holes were compared with 18 photoemission values from three groups, mostly of simple oxides on GaN. A change of insulator within one group's values was 0.63 eV off, against 1.03 eV for predicting no change, but among the metal oxides alone it was hardly better than predicting no change. Barriers for electrons failed the same check (1.6 eV off, no better than no change), and oxynitrides, the interface's own dipole and the other properties are unchecked.", "properties": {"barrier for holes": {"bar": "missed, with an error in a change of 0.63 eV, where 0.5 was allowed and predicting no change gives 1.03", "least_change_taken_as_resolved": "0.65 eV"}}, "failed": {"barrier for electrons": "an error in a change of 1.63 eV, against a bar of 0.50 and 1.60 for predicting no change"}}, "known_limit": "Against 12 measured cases on GaN and SiC, ten of this method's conduction edges were within about 0.8 eV, as often high as low. MgO's was about 3 eV too low, and that of an oxide of Al and Ti 1.5 eV too high. So a change in the barrier for electrons between insulators was no better than predicting none.", "caveats": ["By our own rule, a cell is partly crystallised if its cations' strongest Bragg peak is over half a perfect crystal's. Glassy ones have 0.15 to 0.4 of it, and some lie between.", "The hybrid's gaps of these glasses can miss those of real films by about 2 eV either way. Silica's is 9.9 eV against a measured 8.9 (Afanas'ev and Stesmans, 2000), and MgO's barriers on GaN are 2.3 eV for holes and 0.1 for electrons, against a measured 1.2 and 2.8 (Supardan and colleagues, 2019)."], "quench_ps": 15.3, "partly_crystallised": false, "density_g_cm3": 4.755, "optical_permittivity_zz": 3.304, "gap_ev": {"r2scan": 2.614, "hse06": 3.777, "dielectric_dependent_pbe0": 5.042, "dielectric_dependent_pbe0_with_vibrations": 4.841}, "cations": {"Be": {"anions_around": 3.4, "median_bond_angstrom": 1.579}, "Ga": {"anions_around": 4.348, "median_bond_angstrom": 1.88}}, "largest_force_left_ev_angstrom": 0.042, "structure_from_learned_potential": {"lattice_angstrom": [[11.597, 0.0, 0.0], [0.0, 11.597, 0.0], [0.0, 0.0, 11.597]], "sites_fractional": [["O", 0.4233, 0.6603, 0.2054], ["O", 0.0783, 0.9437, 0.1569], ["O", 0.6656, 0.2718, 0.3027], ["O", 0.6433, 0.9346, 0.8921], ["Ga", 0.5428, 0.5677, 0.1918], ["O", 0.4916, 0.2039, 0.1441], ["Ga", 0.0556, 0.9069, 0.9996], ["O", 0.6214, 0.582, 0.3303], ["Be", 0.6003, 0.4317, 0.9987], ["O", 0.4841, 0.8016, 0.4631], ["O", 0.6553, 0.5075, 0.1046], ["O", 0.8722, 0.8545, 0.469], ["Ga", 0.7652, 0.5714, 0.5421], ["O", 0.5632, 0.1447, 0.7894], ["Ga", 0.6766, 0.2198, 0.8772], ["O", 0.2225, 0.072, 0.6905], ["Ga", 0.8472, 0.3784, 0.7411], ["Be", 0.2012, 0.5144, 0.1176], ["Ga", 0.8542, 0.1287, 0.643], ["Ga", 0.3991, 0.2042, 0.4996], ["Ga", 0.3771, 0.8982, 0.9268], ["Ga", 0.2053, 0.1662, 0.3455], ["Ga", 0.4877, 0.9585, 0.4859], ["Ga", 0.4048, 0.3381, 0.1127], ["O", 0.277, 0.0742, 0.2301], ["Ga", 0.5532, 0.2706, 0.6791], ["Ga", 0.926, 0.911, 0.1958], ["O", 0.731, 0.7371, 0.9974], ["Be", 0.1377, 0.7649, 0.5488], ["O", 0.5817, 0.0319, 0.3728], ["O", 0.3895, 0.2451, 0.6532], ["Ga", 0.9337, 0.1972, 0.2615], ["O", 0.3261, 0.5187, 0.8147], ["O", 0.3501, 0.0518, 0.9667], ["Ga", 0.2153, 0.4058, 0.7751], ["O", 0.3627, 0.0507, 0.4877], ["Ga", 0.5327, 0.7575, 0.6243], ["Ga", 0.6335, 0.0033, 0.7441], ["O", 0.2822, 0.8129, 0.2771], ["O", 0.3742, 0.8962, 0.7721], ["O", 0.2331, 0.2529, 0.8157], ["O", 0.091, 0.2318, 0.249], ["Ga", 0.1953, 0.9416, 0.2632], ["Ga", 0.6108, 0.7762, 0.9109], ["O", 0.4625, 0.9435, 0.1624], ["O", 0.9225, 0.4972, 0.2454], ["O", 0.9868, 0.0756, 0.5596], ["O", 0.914, 0.2774, 0.3957], ["O", 0.7459, 0.4334, 0.4616], ["O", 0.8953, 0.3537, 0.8949], ["O", 0.1637, 0.2041, 0.5028], ["Ga", 0.1955, 0.7114, 0.9777], ["Ga", 0.6078, 0.7292, 0.388], ["O", 0.8953, 0.6045, 0.4631], ["O", 0.4664, 0.4388, 0.4598], ["O", 0.6652, 0.8166, 0.2727], ["O", 0.6748, 0.4962, 0.9004], ["O", 0.8451, 0.2346, 0.1372], ["O", 0.5643, 0.9204, 0.6288], ["Ga", 0.8953, 0.0027, 0.4483], ["O", 0.1018, 0.7397, 0.4199], ["Ga", 0.3921, 0.7983, 0.1442], ["Ga", 0.6372, 0.5432, 0.7595], ["Ga", 0.609, 0.4218, 0.3729], ["O", 0.9284, 0.2718, 0.6538], ["Ga", 0.662, 0.1631, 0.4182], ["Ga", 0.3502, 0.4271, 0.3367], ["O", 0.2726, 0.8386, 0.0408], ["Be", 0.2874, 0.1838, 0.7138], ["O", 0.133, 0.0161, 0.3892], ["O", 0.1018, 0.4325, 0.0563], ["O", 0.6459, 0.2986, 0.0082], ["O", 0.4576, 0.4387, 0.9978], ["O", 0.2728, 0.4131, 0.1884], ["O", 0.8943, 0.0382, 0.2909], ["O", 0.0471, 0.7505, 0.0043], ["Ga", 0.9781, 0.6174, 0.161], ["O", 0.7791, 0.1042, 0.4998], ["Ga", 0.1485, 0.2943, 0.1152], ["Ga", 0.2099, 0.6775, 0.3147], ["Ga", 0.1515, 0.037, 0.5502], ["Ga", 0.9116, 0.223, 0.9918], ["O", 0.2627, 0.4364, 0.6188], ["O", 0.0357, 0.4291, 0.4957], ["O", 0.9261, 0.7562, 0.2378], ["Ga", 0.4168, 0.489, 0.6013], ["Ga", 0.2773, 0.6514, 0.7284], ["O", 0.0769, 0.4756, 0.7984], ["Ga", 0.2077, 0.1379, 0.932], ["O", 0.5617, 0.2246, 0.5238], ["O", 0.9124, 0.5665, 0.0197], ["Ga", 0.7567, 0.5864, 0.01], ["O", 0.2827, 0.2372, 0.0523], ["O", 0.2568, 0.547, 0.3979], ["O", 0.6544, 0.682, 0.5402], ["Ga", 0.3886, 0.0862, 0.1187], ["Ga", 0.9035, 0.4485, 0.3889], ["O", 0.1348, 0.9886, 0.8881], ["Ga", 0.0207, 0.2683, 0.5181], ["O", 0.8937, 0.9392, 0.0412], ["O", 0.6825, 0.0498, 0.1299], ["Ga", 0.6042, 0.9529, 0.2337], ["O", 0.7867, 0.0233, 0.7275], ["O", 0.7877, 0.5219, 0.6942], ["Ga", 0.754, 0.9914, 0.9933], ["O", 0.5981, 0.6994, 0.7677], ["Ga", 0.0054, 0.4662, 0.9366], ["O", 0.2712, 0.5794, 0.0179], ["O", 0.1368, 0.6149, 0.1894], ["O", 0.066, 0.1932, 0.006], ["Ga", 0.6617, 0.2165, 0.1478], ["O", 0.3327, 0.2685, 0.3703], ["O", 0.7126, 0.2908, 0.7388], ["Ga", 0.217, 0.9183, 0.7531], ["Be", 0.3613, 0.5166, 0.9448], ["O", 0.7988, 0.1311, 0.9273], ["O", 0.1652, 0.6506, 0.6115], ["O", 0.209, 0.7536, 0.8228], ["Ga", 0.9416, 0.7385, 0.3976], ["O", 0.4732, 0.7828, 0.9846], ["O", 0.4094, 0.6477, 0.6352], ["O", 0.1536, 0.8808, 0.6078], ["O", 0.4873, 0.4208, 0.2428], ["O", 0.5378, 0.4361, 0.6921], ["Ga", 0.1598, 0.5179, 0.5256]]}, "structure_after_r2scan": {"lattice_angstrom": [[11.465, -0.055, -0.106], [-0.055, 11.38, 0.037], [-0.106, 0.037, 11.876]], "sites_fractional": [["O", 0.4343, 0.6629, 0.209], ["O", 0.0775, 0.9433, 0.1551], ["O", 0.6703, 0.2719, 0.3023], ["O", 0.6345, 0.9354, 0.89], ["Ga", 0.5542, 0.5695, 0.1943], ["O", 0.493, 0.2072, 0.1478], ["Ga", 0.0529, 0.9132, 0.9992], ["O", 0.6365, 0.5812, 0.3301], ["Be", 0.5986, 0.4343, 0.9986], ["O", 0.4868, 0.7984, 0.4605], ["O", 0.6597, 0.5073, 0.1039], ["O", 0.8709, 0.8511, 0.4682], ["Ga", 0.77, 0.5672, 0.5467], ["O", 0.5617, 0.1454, 0.7854], ["Ga", 0.6737, 0.2224, 0.8768], ["O", 0.2196, 0.0761, 0.6888], ["Ga", 0.8569, 0.3743, 0.7419], ["Be", 0.2011, 0.5183, 0.1186], ["Ga", 0.857, 0.1179, 0.6396], ["Ga", 0.3943, 0.2055, 0.5013], ["Ga", 0.3786, 0.9012, 0.9277], ["Ga", 0.2056, 0.1676, 0.3424], ["Ga", 0.4859, 0.9575, 0.4833], ["Ga", 0.4059, 0.3434, 0.116], ["O", 0.2793, 0.0765, 0.2293], ["Ga", 0.5567, 0.2709, 0.675], ["Ga", 0.9244, 0.9084, 0.1933], ["O", 0.7268, 0.7452, 0.9987], ["Be", 0.1379, 0.7639, 0.5471], ["O", 0.5735, 0.0338, 0.3698], ["O", 0.3904, 0.2461, 0.6508], ["Ga", 0.9311, 0.1984, 0.2603], ["O", 0.3234, 0.5272, 0.8204], ["O", 0.3544, 0.0566, 0.9682], ["Ga", 0.2154, 0.4102, 0.7767], ["O", 0.3566, 0.0474, 0.4907], ["Ga", 0.5374, 0.7561, 0.6209], ["Ga", 0.6308, 0.0026, 0.7439], ["O", 0.282, 0.8102, 0.2713], ["O", 0.3727, 0.8996, 0.7769], ["O", 0.2397, 0.2555, 0.8172], ["O", 0.0897, 0.2333, 0.2475], ["Ga", 0.1956, 0.9416, 0.2606], ["Ga", 0.6052, 0.7731, 0.906], ["O", 0.4623, 0.9408, 0.1581], ["O", 0.9205, 0.4844, 0.2526], ["O", 0.9906, 0.0749, 0.553], ["O", 0.9137, 0.2682, 0.3966], ["O", 0.7467, 0.4258, 0.469], ["O", 0.8936, 0.3521, 0.8967], ["O", 0.1704, 0.2034, 0.4978], ["Ga", 0.19, 0.7151, 0.9697], ["Ga", 0.6129, 0.7284, 0.3894], ["O", 0.8968, 0.6003, 0.4635], ["O", 0.468, 0.447, 0.4593], ["O", 0.6714, 0.8202, 0.2787], ["O", 0.6703, 0.504, 0.9022], ["O", 0.8431, 0.2359, 0.1358], ["O", 0.561, 0.922, 0.6264], ["Ga", 0.8947, 0.0019, 0.4428], ["O", 0.1022, 0.7407, 0.4201], ["Ga", 0.3884, 0.7938, 0.1392], ["Ga", 0.644, 0.5421, 0.7587], ["Ga", 0.6111, 0.4209, 0.3751], ["O", 0.9303, 0.2653, 0.6539], ["Ga", 0.6611, 0.1638, 0.4177], ["Ga", 0.3525, 0.4309, 0.3358], ["O", 0.2706, 0.8415, 0.0372], ["Be", 0.2895, 0.1866, 0.7155], ["O", 0.1347, 0.0137, 0.385], ["O", 0.1013, 0.4344, 0.0573], ["O", 0.642, 0.2988, 0.0061], ["O", 0.4561, 0.4451, 0.0022], ["O", 0.2742, 0.4169, 0.1897], ["O", 0.8933, 0.0358, 0.2887], ["O", 0.0421, 0.7548, 0.9955], ["Ga", 0.9741, 0.6054, 0.1692], ["O", 0.7752, 0.0957, 0.5004], ["Ga", 0.1471, 0.2932, 0.1159], ["Ga", 0.2064, 0.6769, 0.3171], ["Ga", 0.1664, 0.0343, 0.543], ["Ga", 0.9079, 0.2201, 0.9938], ["O", 0.2635, 0.4374, 0.6238], ["O", 0.0352, 0.4213, 0.4999], ["O", 0.9253, 0.751, 0.2387], ["Ga", 0.4179, 0.4914, 0.5985], ["Ga", 0.2774, 0.6577, 0.727], ["O", 0.0712, 0.471, 0.801], ["Ga", 0.2098, 0.1424, 0.9329], ["O", 0.5613, 0.2241, 0.5223], ["O", 0.9118, 0.5643, 0.0262], ["Ga", 0.7566, 0.592, 0.0103], ["O", 0.2822, 0.2405, 0.0536], ["O", 0.2536, 0.5447, 0.3999], ["O", 0.6564, 0.6775, 0.5401], ["Ga", 0.3891, 0.0872, 0.1189], ["Ga", 0.9018, 0.4408, 0.3953], ["O", 0.1331, 0.9945, 0.8877], ["Ga", 0.0214, 0.2561, 0.5195], ["O", 0.8905, 0.9421, 0.0432], ["O", 0.6799, 0.0485, 0.1297], ["Ga", 0.6023, 0.9533, 0.2351], ["O", 0.7867, 0.0186, 0.7288], ["O", 0.7948, 0.5212, 0.6964], ["Ga", 0.7458, 0.9866, 0.9957], ["O", 0.6029, 0.701, 0.7639], ["Ga", 0.0042, 0.4674, 0.9388], ["O", 0.2688, 0.5857, 0.0206], ["O", 0.1342, 0.6139, 0.1923], ["O", 0.0644, 0.1919, 0.0075], ["Ga", 0.6631, 0.2187, 0.1467], ["O", 0.3361, 0.2699, 0.3695], ["O", 0.7134, 0.2956, 0.7429], ["Ga", 0.2139, 0.9225, 0.7536], ["Be", 0.36, 0.5252, 0.9484], ["O", 0.793, 0.1281, 0.9287], ["O", 0.1627, 0.6489, 0.6111], ["O", 0.2011, 0.7562, 0.8178], ["Ga", 0.9397, 0.7364, 0.3956], ["O", 0.4682, 0.7746, 0.9797], ["O", 0.4076, 0.6516, 0.6343], ["O", 0.1599, 0.8801, 0.6054], ["O", 0.4911, 0.4233, 0.2468], ["O", 0.5395, 0.4387, 0.6891], ["Ga", 0.1596, 0.5147, 0.5265]]}, "run_times": ["r²SCAN and HSE06 on the channel's crystal in our DFT code (4 atoms): 11 s on 16 vCPUs (Intel Xeon).", "melt, quench and vibrations of the glass with PET-MAD, 6 runs (125 atoms): 1,600 to 3,230 s each on 4 vCPUs (AMD EPYC, Intel Xeon).", "r²SCAN relaxation of the glass in our DFT code, 6 runs (125 atoms): 247 to 411 s each on 16 vCPUs (AMD EPYC, Intel Xeon).", "levels of the glass in our DFT code, once with HSE06 and twice with dielectric-dependent PBE0, 6 runs (125 atoms): 577 to 704 s each on 16 vCPUs (AMD EPYC, Intel Xeon).", "melt and quench of the insulator on the channel with PET-MAD, 10 runs (307 atoms): 766 to 1,980 s each on 16 vCPUs (AMD EPYC, Intel Xeon).", "r²SCAN relaxation of the stack in our DFT code, 10 runs (397 atoms): 268 to 1,470 s each on 16 vCPUs (AMD EPYC, Intel Xeon)."]}